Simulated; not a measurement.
{"formula": "Zr3TiFe8", "space_group": "R3m", "property": "magnetic ground state among collinear orders", "method": {"name": "r²SCAN", "program": "dft", "known_error": "On metals of V to Ni other than oxides and halides in our tests, it told rightly whether a magnet has a net moment or is an antiferromagnet in 82 of 96, made strong magnets' net moments 14% too large on average, and gave moments to 13 of 22 that have no magnetic order. Its competing phases and elements may have used any of our builds. Put on one zero, their energies agreed within 0.13 meV per atom in nine of ten, but about one magnetic run in fifty ended in another state."}, "notes": ["The moments are spins alone, and a site's is that within a sphere whose radius is about 0.4 of its atom's shortest bond.", "A label such as Zr1 counts that element's sites, in the structure's order.", "The polarisation is averaged over about 0.1 eV.", "Moments that are too large can reverse the polarisation's sign, as they do in iron.", "r²SCAN puts the magnetic metals Cr, Fe and Co too low in energy beside many of their compounds, so one that has been made can seem unstable, most of all where that element is among its competing phases.", "In our tests r²SCAN made most magnetic metals' net moments too large, a few by over half. A weak moment can be several times too large, and even a large one may not be real."], "caution": "Some of these results are doubtful; see the notes after them.", "values": {"magnetic_order": "ferrimagnetic", "kind_of_order_is_decided_in_this_method": true, "net_moment_μB_per_formula_unit": 14.03, "magnetisation_T": 0.94, "site_moments_μB": {"Zr1": -0.63, "Zr2": -0.69, "Zr3": -0.67, "Ti": -1.27, "Fe1": 2.53, "Fe2": 2.5, "Fe3": 2.51, "Fe4": 2.52}, "spin_polarisation_at_fermi_level_percent": 4, "list_of_orders": [{"order": "the ground state's order (spins opposed in none of the Fe1–Fe4 pairs at 2.47 Å, none of the Fe1–Fe3 pairs at 2.48 Å, none of the Fe2–Fe3 pairs at 2.50 Å, none of the Fe2–Fe4 pairs at 2.50 Å, all of the Fe3–Ti pairs at 2.89 Å and all of the Fe4–Ti pairs at 2.91 Å)", "energy_meV_per_magnetic_atom": 0}, {"order": "spins opposed in none of the Fe1–Fe4 pairs at 2.47 Å, none of the Fe1–Fe3 pairs at 2.48 Å, all of the Fe2–Fe3 pairs at 2.50 Å, none of the Fe2–Fe4 pairs at 2.50 Å, all of the Fe3–Ti pairs at 2.89 Å and all of the Fe4–Ti pairs at 2.91 Å", "energy_meV_per_magnetic_atom": 59}, {"order": "spins opposed in none of the Fe1–Fe4 pairs at 2.47 Å, none of the Fe1–Fe3 pairs at 2.48 Å, none of the Fe2–Fe3 pairs at 2.50 Å, all of the Fe2–Fe4 pairs at 2.50 Å, all of the Fe3–Ti pairs at 2.89 Å and all of the Fe4–Ti pairs at 2.91 Å", "energy_meV_per_magnetic_atom": 62}, {"order": "spins opposed in all of the Fe1–Fe4 pairs at 2.47 Å, none of the Fe1–Fe3 pairs at 2.48 Å, none of the Fe2–Fe3 pairs at 2.50 Å, none of the Fe2–Fe4 pairs at 2.50 Å, none of the Fe3–Ti pairs at 2.89 Å and all of the Fe4–Ti pairs at 2.91 Å (0.2 μB on Ti)", "energy_meV_per_magnetic_atom": 75}]}, "structure": {"cell": {"a": 4.975, "c": 24.377}, "sites": [["Zr", "3a", 0, 0, 0], ["Zr", "3a", 0, 0, 0.1263], ["Zr", "3a", 0, 0, 0.5036], ["Ti", "3a", 0, 0, 0.6271], ["Fe", "3a", 0, 0, 0.3139], ["Fe", "3a", 0, 0, 0.8142], ["Fe", "9b", 0.167, 0.833, 0.3966], ["Fe", "9b", 0.1668, 0.8332, 0.8983]], "relaxed_in": "r²SCAN", "starting_structure": "a calculated one from the Materials Project"}, "ground_state": {"method": "r²SCAN", "program": "dft", "energy_above_hull_meV_per_atom": 2}, "notes_on_the_results": {"notes": ["By their coarse meshes of k-points, the list's energies can be several meV off.", "Spins are parallel out to 2.50 Å, and opposed in all of the Fe3–Ti pairs at 2.89 Å and in all of the Fe4–Ti pairs at 2.91 Å.", "This is the lowest state found from 58 collinear starts. The list's distances and energies, per Ti or Fe atom, are from rougher runs with fewer k-points, on the structure relaxed from parallel spins. Some spins of a parallel start turned over by themselves, so there is no relaxed parallel state to compare with. The list leaves out further states, from +73 up."]}}